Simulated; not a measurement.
{"formula": "RbCuHgF6", "space_group": "Imma", "property": "effective masses", "method": {"name": "r²SCAN without spin–orbit coupling or phonons, as the bare bands' conductivity masses, averaged over each edge's carriers at 300 K", "program": "The DFT code and BoltzTraP2 26.3.1"}, "notes": ["A carrier's mass is the harmonic mean over directions.", "The distance to the next band is the least at one k-point, among the states within 0.1 eV of the edge.", "Spin–orbit coupling on its heavy atoms can change the masses markedly.", "The moments are held in their order, which a real crystal may have lost at 300 K. Another order, even of nearly the same energy, can halve or double a heavy mass.", "Coordinates of k are in the reciprocal axes of the conventional cell.", "The remaining notes are on the crystal's structure and ground state.", "r²SCAN can choose the wrong magnetic order, or give one to a crystal that really has none."], "caution": "Some of these results are doubtful; see the notes after them.", "values": {"electron_mass_mₑ": 4.1, "electron_masses_by_direction_mₑ": {"along b": 1.5, "along c": 22, "along a": 27}, "electron_density_of_states_mass_mₑ": 7.5, "effective_density_of_conduction_states_at_300_K_per_cm3": 5.1e+20, "conduction_bottom_at": "zone-boundary point k = (0, 0.5, 0.5)", "distance_to_the_next_conduction_band_of_its_spin_eV": 0.5, "hole_mass_mₑ": 3.1, "hole_masses_by_direction_mₑ": {"along a": 1.5, "along b": 6.4, "along c": 6.9}, "hole_density_of_states_mass_mₑ": 4.7, "effective_density_of_valence_states_at_300_K_per_cm3": 2.5e+20, "valence_top_at": "zone-boundary point k = (0, 0.5, 0.5)", "distance_to_the_next_valence_band_of_its_spin_eV": 0.37}, "structure": {"cell": {"a": 7.507, "b": 7.323, "c": 10.096}, "sites": [["Rb", "4e", 0, 0.25, 0.6562], ["Cu", "4a", 0, 0, 0], ["Hg", "4c", 0.25, 0.25, 0.25], ["F", "4e", 0, 0.25, 0.0445], ["F", "4e", 0, 0.25, 0.3628], ["F", "16j", 0.176, 0.0283, 0.8697]], "relaxed_in": "r²SCAN", "starting_structure": "a calculated one from the Alexandria database"}, "ground_state": {"method": "r²SCAN", "program": "dft", "energy_above_hull_meV_per_atom": 0, "magnetic_order": "antiferromagnetic"}, "notes_on_the_results": {"notes": ["The gap of these bands, 1.14 eV, is well under HSE06's, 2.87, but HSE06 can overstate the gaps of such compounds, so either may be the nearer.", "The remaining notes are on the crystal's structure and ground state.", "Without a U, the gap in r²SCAN of a compound with moments on an open d shell can be several times too narrow."], "on_the_method": {"known_error": "We have no test on magnets or on bands as narrow as its electrons' and holes', whose masses depend strongly on the functional, and whose real carriers often hop as small polarons."}}, "run_times": {"this_property": ["r²SCAN single point with band energies, 5 runs (18 atoms, 5×5×5 k-mesh, spin-polarised): from 32 s (bands at 57 k-points) to 79 s (bands at 281 k-points) on 16 vCPUs (Intel Xeon), summing to 5.3 min.", "BoltzTraP2, band interpolation and Boltzmann transport (18 atoms, 8 bands, 569 irreducible k-points): 5 s on 4 vCPUs (AMD EPYC).", "Together these used 85 vCPU-minutes."]}}